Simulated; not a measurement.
{"formula": "TiCrFeAl", "space_group": "F-43m", "property": "magnetocrystalline anisotropy and orbital moments", "method": {"name": "r²SCAN with spin–orbit coupling, by second variation with a local stand-in for r²SCAN's exchange–correlation kernel in the spins' response", "program": "dft", "known_error": "Our tests hardly cover such a crystal, and so don't give its error."}, "notes": ["The crystal and its order are cubic, so to second order in the coupling no direction is favoured. The fourth-order constant that is left isn't calculated.", "Orbital moments are means over a site's atoms, within atomic spheres, in second variation, and positive where parallel to the atom's spin.", "The finest k-mesh has 343 points, with 43 empty bands and a smearing of 0.05 eV.", "The remaining notes are on the crystal's structure and ground state.", "r²SCAN puts the magnetic metals Cr, Fe and Co too low in energy beside many of their compounds, so one that has been made can seem unstable, most of all where that element is among its competing phases.", "In an intermetallic compound, boride, carbide or silicide of a transition metal, the gap in r²SCAN can be too wide as well as too narrow.", "r²SCAN can choose the wrong magnetic order, or give one to a crystal that really has none."], "caution": "Some of these results are doubtful; see the notes after them.", "structure": {"cell": {"a": 5.968}, "sites": [["Ti", "4a", 0, 0, 0], ["Cr", "4c", 0.25, 0.25, 0.25], ["Fe", "4d", 0.75, 0.75, 0.75], ["Al", "4b", 0.5, 0.5, 0.5]], "relaxed_in": "r²SCAN", "starting_structure": "a calculated one from the Open Quantum Materials Database"}, "values": {"anisotropy_constant_MJ_per_m3": null, "spin_magnetisation_T": 0.66, "orbital_moments_μB": {"spins along a": {"Ti": -0.005, "Cr": -0.007}}}, "ground_state": {"method": "r²SCAN", "program": "dft", "energy_above_hull_meV_per_atom": 4, "magnetic_order": "ferromagnetic"}, "notes_on_the_results": {"notes": ["These values may be far off, even in sign, since it is an insulator whose Ti has 0 of one spin's d orbitals, and none of the other's, over 80% full.", "Spin–orbit coupling is added to the collinear state by second variation. In r²SCAN the spin moments within atomic spheres are Ti −0.17, Cr 2.94 μB. Without spin–orbit coupling, and on a rough k-mesh, the gap is about 0.5 eV."]}, "run_times": {"this_property": ["r²SCAN single point with force-theorem magnetic anisotropy (4 atoms, 7×7×7 k-mesh, spin-polarised): 20 s on 4 vCPUs (Intel Xeon)."]}}